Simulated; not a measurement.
{"formula": "Si2SeS3", "space_group": "Cm", "property": "large polarons", "method": {"name": "r²SCAN+rVV10, by Fröhlich's model and Feynman's solution of it, from the band masses, the Born charges and the vibrations at Γ, with the response to a field in r²SCAN", "program": "dft", "known_error": "In our tests on six simple semiconductors and halides, the electrons' coupling lay within 20% of the value that follows from measurements in five (listed by Devreese, arXiv:cond-mat/0004497) and was half of it in CuCl (whose measured phonon we took from memory), and holes, edges of d or f bands and compounds of Pb, Bi or Po weren't tested."}, "notes": ["Spin–orbit coupling is left out. Where an edge is made of the levels of Se, other than s levels, it can change that carrier's mass severalfold, and the other values change with the mass.", "Masses are in electron masses, at the polar phonons' energy from each band edge, and α is the Fröhlich coupling. The model leaves out short-range forces, which can trap a carrier whatever its α.", "Here k is in the reciprocal vectors of the cell that is given.", "The remaining notes are on the crystal's structure and ground state.", "The gap in r²SCAN+rVV10 is typically 20 to 30% too narrow, by our tests."], "caution": "Some of these results are doubtful; see the notes after them.", "structure": {"cell": {"a": 11.173, "b": 5.597, "c": 5.618, "beta": 119.97}, "sites": [["Si", "4b", 0, 0.2472, 0], ["Se", "2a", 0.3722, 0, 0.6461], ["S", "2a", 0.1181, 0, 0.9115], ["S", "2a", 0.6164, 0, 0.3186], ["S", "2a", 0.8865, 0, 0.1012]], "relaxed_in": "r²SCAN+rVV10", "starting_structure": "a calculated one from the Open Quantum Materials Database"}, "values": {"electron_frohlich_coupling": 0.684, "electron_polaron_binding_meV": 44, "electron_polaron_mass_m_e": 1.0, "hole_frohlich_coupling": 0.894, "hole_polaron_binding_meV": 57, "hole_polaron_mass_m_e": 2.2, "mean_longitudinal_polar_phonon_meV": 64}, "ground_state": {"method": "r²SCAN+rVV10", "program": "dft", "energy_above_hull_meV_per_atom": 13, "magnetic_order": "none"}, "notes_on_the_results": {"notes": ["ε∞ is 4.11 and ε₀ is 5.27, and 1/ε∞ − 1/ε₀, as a mean over directions, is 0.0466. The longitudinal polar modes that screen most lie between 58 and 73 meV.", "Electrons, at a point near k = (1, 0.14, 0): the conductivity mass is 0.90, and α uses ⟨√m⟩² = 0.92. Summed over the polar modes, α is 0.68, and with a mean phonon of 64 meV the length √(ħ/2mω) is 8.0 Å. The polaron is bound by 44.2 meV, and its mass is 1.0.", "Holes, at a point near k = (0.47, 0, −0.56): the conductivity mass is 1.8, and α uses ⟨√m⟩² = 1.9. Summed over the polar modes, α is 0.89, and with a mean phonon of 63 meV the length √(ħ/2mω) is 5.7 Å. That is only a few atomic spacings, so the model's values are rough. The polaron is bound by 57.3 meV, and its mass is 2.2. With the band's anisotropy, the coupling adds to the polaron's mass, to first order, as α = 1.08 would in a round band. By direction and band, the masses run from about 1.2 to 8.8 or more, so one mass stands for them only roughly.", "Each band within 0.12 eV of an edge is calculated out to 0.4 Å⁻¹ from it, and interpolated smoothly between the calculated directions. The conductivity mass is from the carriers' mean squared speed in those bands, by Boltzmann's weights. Their kT is set to two fifths of the phonons' energy, so that a parabolic band's current would be carried at that energy.", "For the coupling and the range of masses, a band is taken as a parabola in each direction, which understates α and the polaron's mass where it flattens further out. Where it doesn't reach the phonons' energy, the parabola is fitted where it comes nearest to that, and is rough. In the coupling, a split-off band counts by its Boltzmann factor at 300 K, or is left out if it's over 0.04 eV away and flat in some direction. A polaron's mass is the conductivity mass times the factor that Feynman's whole solution gives for the ellipsoid that best fits its band.", "The stiffness against its softest strain is too small, or too uncertain, to tell whether the structure is mechanically stable."]}, "run_times": {"this_property": ["r²SCAN+rVV10 finite-difference Γ-point phonons with their ground state (6 atoms, 4×4×4 k-mesh): 37 s on 16 vCPUs (AMD EPYC).", "r²SCAN DFPT permittivity and Born charges with their ground state (6 atoms, 4×4×4 k-mesh, further k-points of its own for the field's response): 12 s on 16 vCPUs (AMD EPYC).", "r²SCAN+rVV10 single point with band energies, 2 runs (6 atoms, 4×4×4 k-mesh): 8 s (bands at 197 k-points) and 9 s (bands at 189 k-points) on 16 vCPUs (AMD EPYC).", "r²SCAN+rVV10 single point with band energies (6 atoms, 4×4×4 k-mesh, bands at 1 k-point): 8 s on 4 vCPUs (AMD EPYC).", "Together these used 18 vCPU-minutes."]}}